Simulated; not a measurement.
{"formula": "Bi2O3", "space_group": "P-42_1c", "property": "spin–orbit splittings at the band edges", "method": {"name": "r²SCAN with spin–orbit coupling", "program": "dft", "known_error": "In our tests on 11 semiconductors with no atom heavier than tellurium, r²SCAN's split-off energies were typically 5% under the measured ones (in Carrier and Wei, arXiv:cond-mat/0403409), while its gaps are usually too narrow, and its spin splittings have had only one test against measurement (Sakano et al., arXiv:1205.3005)."}, "notes": ["The bands, and so the gap, were made self-consistent with spin–orbit coupling, with no atom moved.", "Coordinates of k are in the reciprocal axes of the conventional cell.", "The remaining notes are on the crystal's structure and ground state.", "A real form can lie above another if it is made at high pressure or temperature. DFT can also misrank two forms, as r²SCAN puts rutile above anatase, and hcp Co above bcc.", "With spin–orbit coupling a gap in r²SCAN is usually too narrow, so it needn't be nearer the real one than the gap without."], "values": {"r²SCAN_gap_without_the_coupling_eV": 2.1, "r²SCAN_gap_with_the_coupling_eV": 1.93, "valence_top_at": "near k = (0.02, 0, 0)", "conduction_bottom_at": "near k = (0.02, 0, 0)", "valence_spin_splitting_meV": 8, "valence_spin_splitting_coefficient_α_eV_Å": 0.13, "conduction_spin_splitting_meV": 11, "conduction_spin_splitting_coefficient_α_eV_Å": 0.34}, "measured": ["Measured: band gap 2.58 eV (β, tetragonal).", "Measured: optical gap 2.27 eV (from a Tauc plot for an indirect gap, at an unstated temperature, by diffuse reflectance, on a powder)."], "structure": {"cell": {"a": 7.853, "c": 5.633}, "sites": [["Bi", "8e", 0.0272, 0.2586, 0.2427], ["O", "4d", 0, 0.5, 0.4013], ["O", "8e", 0.1789, 0.2114, 0.5474]], "relaxed_in": "r²SCAN", "starting_structure": "a measured one from the Crystallography Open Database"}, "ground_state": {"method": "r²SCAN", "program": "dft", "energy_above_hull_meV_per_atom": 8, "magnetic_order": "none"}, "notes_on_the_results": {"notes": ["Without the coupling, neither edge is a threefold level that lies clear of the other bands, so no split-off energy is given.", "Spins at the valence edge: the band's two branches lie 8.0 meV apart. The edge lies 0.030 Å⁻¹ from Γ, where time reversal makes them meet, and 2.0 meV higher than the band there. Near Γ they part by 2αk, with a linear coefficient α of 0.13 eV Å across [0 0 1] and next to nothing along it. The two branches carry next to no spin. What they have is about 2% of a full spin, and its share on one axis, 50%, doesn't count.", "Spins at the conduction edge: the band's two branches lie 11 meV apart. The edge lies 0.017 Å⁻¹ from Γ, where time reversal makes them meet, and 2.5 meV lower than the band there. Near Γ they part by 2αk, with a linear coefficient α of 0.34 eV Å across [0 0 1] and next to nothing along it. The spins turn the opposite way to k as k goes round the point, in Dresselhaus's pattern. Their component along any one axis makes up at most 50% of their squared length, with each direction of k weighted by its splitting squared.", "The remaining notes are on the crystal's structure and ground state.", "The crystal lies 8 meV per atom above another structure of this formula, a measured one (COD 1526458) in space group P2_1/c.", "Without spin–orbit coupling, a wide gap in r²SCAN of an oxide of Bi is typically within about 10% of the measured edge of absorption."]}, "run_times": {"this_property": ["r²SCAN+SOC single point with band energies (20 atoms, 24 k-points, with a search for the band edges): 9.9 min on 16 vCPUs (AMD EPYC)."]}}